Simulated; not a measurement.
{"material": "amorphous In₉₁Mg₉ oxide", "family": "amorphous oxide semiconductors", "design": {"base": "In", "second": "Mg", "second_percent": 9, "third": null, "third_percent": 0, "fourth": null, "fourth_percent": 0}, "nominal_atomic_percent": {"In": 37.07, "Mg": 3.67, "O": 59.27}, "method": "The learned potential PET-MAD-S 1.6 cooled 6 melts of about 102 atoms (starting temperature 3000 to 3400 K) at 67 to 220 K/ps, with its pressure corrected to DFT's, to 45% of their starting temperature, and then to 300 K in a few ps. r²SCAN+rVV10 then relaxed each glass's atoms and volume at 0 K. Springs kept the hot anions from pairing. So fast a quench leaves more disorder than a real glass has, and the composition may really crystallise or unmix. VASP then calculated the cells in r²SCAN+rVV10 at one k-point, without spin. A cell counts as relaxed if no force is over 0.15 eV/Å. A learned potential proposes how the ions follow a strain or a field, and directions in which it slides are pinned. That can leave one cell's modulus a fifth too high. The moduli are Voigt's averages, an upper bound. Neighbours are counted within 1.32 times the cation's usual distance to its three nearest anions, and their means are over the cations. The mean bond length averages each kind of bond's median. The formation energy is from the elements' crystals and molecules, whose runs had their own cutoff and k-meshes, with no correction. The electrons' responses are plain r²SCAN's. ε∞ is from our DFT code, by perturbation theory on a 3×3×3 mesh, with the cells as VASP had relaxed them. The ions' part of κ is VASP's, with Born charges from a finite field at one k-point. The spectrum is VASP's, of independent electrons on a 3×3×3 mesh, with the empty bands raised by HSE06's shift. Tauc's line is fitted where α is 30,000 to 200,000 per cm, and no gap is given where it ends well below the cells' lowest transitions. The index is at 633 nm, from our DFT code's ε∞, with that spectrum's dispersion.", "check_against_measurements": {"summary": "Against measurements on dense films and bulk glasses of oxides and oxynitrides, this method's mean error, and its root-mean-square error in a change, were: density 1% low and 5% (45 cases); Young's modulus 18% low and 21% (29 cases); index 1% high and 3% (34 cases); dielectric constant κ 3% low and 37% (76 cases); Tauc gap 13% low and 23% (31 cases, and 1 with no value). Over amorphous materials of all sorts, they were 1% high and 2% for 50 bond lengths, and 1% high and 13% for 53 coordination numbers. No formation energy or thermal conductivity was compared. Those cases had ε∞ from VASP's finite field at one k-point, so the index and κ with our DFT code's ε∞ haven't been compared with measurements.", "properties": {"density": {"bar": "met", "least_change_taken_as_resolved": "12%"}, "Young's modulus": {"bar": "missed, with an error in a change of 21% (23% among films), against a bar of 11% and 64% for predicting no change", "least_change_taken_as_resolved": "26%"}, "refractive index": {"bar": "missed, with an error in a change of 4.1% among films, against a bar of 3.5% and 19% for predicting no change", "least_change_taken_as_resolved": "7%"}, "dielectric constant κ": {"bar": "missed, with an error in a change of 37% (45% among films), against a bar of 15% and 90% for predicting no change", "least_change_taken_as_resolved": "57%"}, "mean bond length": {"bar": "missed, with an error in a change of 2.7% among films, against a bar of 2% and 22% for predicting no change", "least_change_taken_as_resolved": "4%"}, "mean coordination number": {"bar": "missed, with an error in a change of 13% (15% among films), against a bar of 10% and 69% for predicting no change", "least_change_taken_as_resolved": "17%"}}}, "density_g_per_cm3": {"mean": 6.704, "standard_error": 0.054, "cells": 6}, "youngs_modulus_gpa": {"mean": 120.684, "standard_error": 2.76, "cells": 5}, "refractive_index": {"mean": 2.188, "standard_error": 0.009, "cells": 4}, "static_dielectric_constant": {"mean": 16.634, "standard_error": 0.345, "cells": 4}, "mean_coordination": {"mean": 5.625, "standard_error": 0.063, "cells": 6}, "mean_bond_length_angstrom": {"mean": 2.155, "standard_error": 0.004, "cells": 6}, "formation_energy_ev_per_atom": {"mean": -1.86, "standard_error": 0.009, "cells": 6}, "reuss_lower_bound_on_youngs_modulus_gpa": 113.332, "neighbours": {"In": {"O": {"number": 5.673, "median_distance_angstrom": 2.163}}, "Mg": {"O": {"number": 5.136, "median_distance_angstrom": 2.058}}, "O": {"In": {"number": 3.551, "median_distance_angstrom": 2.163}, "Mg": {"number": 0.313, "median_distance_angstrom": 2.058}}}, "notes_on_the_results": {"remarks": ["3 of the 6 melts showed Bragg peaks at first, and ended amorphous only when cooled again, faster.", "Cell 4 gave no elastic constants. They came out unstable, which this method's noise can cause.", "HSE06's highest filled and lowest empty levels at Γ, which may be a defect's, lie 2.01, 2.32, 2.12, 2.19 eV apart in the cells. It puts the six levels on each side of the gap 1.04 eV further apart, on average, than r²SCAN does.", "No Tauc gap is given, since the fitted line ends below the cells' lowest transitions.", "The cells' own indices are 2.209, 2.189, 2.186, 2.167, and those cells' mean density is 6.709 g/cm³."]}, "run_times": ["r²SCAN response to a field in our DFT code, 4 runs (98 to 103 atoms): 27 to 35 s each on one H100."]}